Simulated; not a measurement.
{"formula": "Ti2NiIr9", "space_group": "P4/mmm", "property": "plasma frequency and Fermi velocity", "method": {"name": "r²SCAN", "program": "The DFT code and BoltzTraP2 26.3.1", "known_error": "In our tests on 28 metals, its plasma frequencies missed the measured ones by 13% in the median and were mostly too high, most of all in the magnets Fe and FeSn, at 1.7 and 2.6 times the measured."}, "notes": ["BoltzTraP2 interpolated the bands from 5325 irreducible k-points. The sums over the Fermi surface are at 300 K, without spin–orbit coupling. The plasma frequency is Drude's, unscreened. All electrons are taken to have one mean free path λ, which isn't calculated. Correlations that make electrons heavier are left out."], "caution": "The crystal's structure or ground state is in some doubt; see the notes after the results.", "values": {"plasma_frequency_eV": 4.68, "rms_fermi_velocity_1e5_m_per_s": 3.6, "resistivity_times_mean_free_path_1e-16_ohm_m2": 9.18, "lowest_plasma_frequency_eV": 3.67, "highest_plasma_frequency_eV": 5.11, "resistivity_times_mean_free_path_along_best_axis_1e-16_ohm_m2": 7.84, "resistivity_times_mean_free_path_along_worst_axis_1e-16_ohm_m2": 14.0}, "structure": {"cell": {"a": 3.821, "c": 11.517}, "sites": [["Ti", "2g", 0, 0, 0.3306], ["Ni", "1a", 0, 0, 0], ["Ir", "1c", 0.5, 0.5, 0], ["Ir", "2e", 0, 0.5, 0.5], ["Ir", "2h", 0.5, 0.5, 0.3326], ["Ir", "4i", 0, 0.5, 0.1639]], "relaxed_in": "r²SCAN", "starting_structure": "a calculated one from the Alexandria database"}, "ground_state": {"method": "r²SCAN", "program": "dft", "energy_above_hull_meV_per_atom": 45, "magnetic_order": "none", "kind_of_order_is_decided_in_this_method": false}, "notes_on_the_results": {"notes": ["The plasma frequency is 5.11 eV in the ab plane and 3.67 along c, with a root mean square of 4.68. On their own k-mesh, these sums have 0.91 states per eV and atom at the Fermi level.", "The resistivity times λ is 7.84 × 10⁻¹⁶ Ω m² in the ab plane and 14.0 along c, with a harmonic mean of 9.18.", "The remaining notes are on the crystal's structure and ground state.", "The magnetic order is undecided, since the lowest states are too close to rank with confidence."]}, "run_times": {"this_property": ["r²SCAN single point with band energies (12 atoms, 256 k-points, bands at 56 k-points): 11 s on 4 vCPUs (AMD EPYC).", "r²SCAN single point with band energies, 17 runs (12 atoms, 256 k-points): from 11 s (bands at 126 k-points) to 48 s (bands at 887 k-points) on 16 vCPUs, summing to 7.9 min.", "BoltzTraP2, band interpolation and Boltzmann transport, 5 runs (12 atoms): from 6 s (14 bands, 56 irreducible k-points) to 34 s (15 bands, 1,944 irreducible k-points) on 4 vCPUs (AMD EPYC), summing to 64 s.", "BoltzTraP2, band interpolation and Boltzmann transport (12 atoms, 15 bands, 5,325 irreducible k-points): 2.2 min on 32 vCPUs (Intel Xeon).", "Together these used 3.4 vCPU-hours."]}}